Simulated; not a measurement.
{"formula": "Ca3MgSe4", "space_group": "P4/mmm", "property": "phonon spectrum", "method": {"name": "harmonic phonons by finite displacements in r²SCAN+rVV10", "program": "The DFT code for the forces and phonopy 4.13 for the interpolation, with our own scripts for the force constants and sums", "known_error": "In our tests of r²SCAN on insulators without moments, the highest optical frequency at Γ, without any longitudinal shift, was typically 1.3% from the measured one (91 crystals) and the entropy at 298 K 1.2% (62), with nine in ten within about 6 and 4%, but one soft polar mode was 30% too low."}, "notes": ["The force constants are from frozen waves at 8 distinct wavevectors, on a superlattice that is at least 11 Å across.", "The LO–TO splitting is from Born charges and ε∞ found by perturbation theory with r²SCAN.", "The optical frequencies at Γ are without the shift of the longitudinal modes.", "The sums over the modes are given whether or not the crystal survives to each temperature, and leave out anharmonicity and thermal expansion.", "An instability between the calculated wavevectors could be missed, as could a weak one to a uniform strain.", "The Debye temperature is that of a Debye spectrum with the same mean frequency, and can lie far from the usual one, which rests on the sound waves.", "The dispersion's lines are in the reciprocal axes of the conventional cell, and run from Γ up to the wave that doubles the primitive cell. A point with * is interpolated, which is least sure for the lowest branches, and can make a real mode imaginary. At ζ = 0 the longitudinal modes have their shift for that direction.", "The remaining notes are on the crystal's structure and ground state.", "The gap in r²SCAN+rVV10 is typically 20 to 30% too narrow, by our tests."], "structure": {"cell": {"a": 4.118, "c": 11.569}, "sites": [["Ca", "1a", 0, 0, 0], ["Ca", "2h", 0.5, 0.5, 0.2546], ["Mg", "1b", 0, 0, 0.5], ["Se", "1c", 0.5, 0.5, 0], ["Se", "1d", 0.5, 0.5, 0.5], ["Se", "2g", 0, 0, 0.2596]], "relaxed_in": "r²SCAN+rVV10", "starting_structure": "a calculated one, made by putting other elements into a structure from the Materials Project or the Crystallography Open Database and relaxing it with the learned potential PET-OMat"}, "values": {"has_imaginary_modes": false, "highest_frequency_cm-1": 293, "optical_frequencies_at_gamma_cm-1": [60, 60, 64, 64, 68, 68, 86, 86, 125, 130, 146, 167, 205, 205, 208, 208, 210, 210, 220, 230, 240], "highest_longitudinal_frequency_at_gamma_cm-1": 293, "frequencies_at_zone_boundary_cm-1": {"Z": [38, 38, 39, 39, 60, 60, 78, 78, 79, 79, 83, 83, 145, 151, 192, 205, 205, 208, 208, 210, 210, 211, 254, 287], "X": [55, 85, 94, 100, 104, 133, 137, 139, 139, 139, 154, 154, 164, 169, 170, 171, 172, 173, 177, 232, 236, 239, 274, 276], "R": [55, 81, 104, 112, 113, 116, 128, 133, 137, 140, 160, 161, 162, 163, 169, 170, 173, 176, 182, 215, 251, 258, 264, 266], "M": [73, 73, 84, 85, 87, 87, 112, 112, 116, 116, 123, 127, 127, 151, 163, 190, 204, 214, 214, 219, 219, 222, 222, 230], "A": [73, 73, 97, 97, 97, 97, 102, 107, 117, 118, 124, 124, 125, 125, 166, 191, 207, 214, 214, 219, 219, 222, 222, 233]}, "dispersion_cm-1": {"(ζ, 0, 0)": {"ζ = 0": [0, 0, 0, 60, 64, 64, 68, 68, 85, 86, 113, 125, 130, 146, 167, 205, 208, 208, 209, 210, 219, 230, 240, 279], "ζ = 1/8*": [28, 34, 51, 60, 74, 74, 79, 81, 92, 101, 121, 124, 135, 148, 166, 191, 201, 204, 206, 206, 229, 240, 248, 275], "ζ = 1/4*": [54, 57, 69, 81, 90, 96, 104, 110, 111, 119, 129, 138, 151, 154, 162, 181, 191, 195, 196, 209, 231, 254, 261, 267], "ζ = 3/8*": [57, 77, 84, 93, 111, 116, 122, 130, 132, 132, 147, 154, 156, 166, 169, 178, 179, 180, 182, 221, 232, 252, 270, 271], "ζ = 1/2": [55, 85, 94, 100, 104, 133, 137, 139, 139, 139, 154, 154, 164, 169, 170, 171, 172, 173, 177, 232, 236, 239, 274, 276]}, "(ζ, ζ, 0)": {"ζ = 0": [0, 0, 0, 60, 64, 64, 68, 68, 85, 86, 113, 125, 130, 146, 167, 205, 208, 208, 209, 210, 219, 230, 240, 279], "ζ = 1/8*": [38, 38, 63, 65, 75, 80, 90, 96, 99, 114, 122, 125, 139, 149, 164, 183, 200, 207, 210, 212, 229, 242, 249, 264], "ζ = 1/4": [66, 66, 69, 76, 95, 100, 112, 113, 124, 138, 140, 151, 155, 160, 161, 176, 192, 210, 214, 217, 222, 230, 243, 243], "ζ = 3/8*": [72, 80, 82, 87, 95, 108, 112, 115, 119, 124, 130, 140, 152, 152, 164, 186, 199, 211, 213, 218, 221, 224, 225, 230], "ζ = 1/2": [73, 73, 84, 85, 87, 87, 112, 112, 116, 116, 123, 127, 127, 151, 163, 190, 204, 214, 214, 219, 219, 222, 222, 230]}, "(0, 0, ζ)": {"ζ = 0": [0, 0, 0, 60, 60, 64, 64, 68, 68, 86, 86, 126, 130, 146, 205, 205, 208, 208, 208, 210, 210, 220, 230, 293], "ζ = 1/8*": [10, 10, 20, 59, 59, 61, 61, 71, 71, 85, 85, 123, 127, 150, 205, 205, 206, 208, 208, 210, 210, 216, 237, 293], "ζ = 1/4*": [20, 20, 40, 54, 54, 60, 60, 75, 75, 85, 85, 110, 132, 154, 199, 205, 205, 208, 208, 210, 210, 213, 245, 291], "ζ = 3/8*": [30, 30, 47, 47, 60, 60, 60, 78, 78, 84, 84, 95, 140, 154, 193, 205, 205, 208, 208, 210, 210, 211, 252, 288], "ζ = 1/2": [38, 38, 39, 39, 60, 60, 78, 78, 79, 79, 83, 83, 145, 151, 192, 205, 205, 208, 208, 210, 210, 211, 254, 287]}}, "density_of_states": {"bin_width_cm-1": 20, "percent_of_modes": [0, 0, 2, 9, 10, 12, 13, 10, 9, 7, 11, 8, 5, 3, 0]}, "mean_frequency_cm-1": 153, "mean_frequency_by_element_cm-1": {"Ca": 188, "Mg": 145, "Se": 129}, "debye_temperature_of_the_mean_frequency_K": 294, "widest_gap_cm-1": 0, "zero_point_energy_meV_per_atom": 28.5, "vibrational_free_energy_meV_per_atom": {"50 K": 28, "100 K": 24, "200 K": 4, "298 K": -28, "600 K": -167, "1000 K": -412}, "vibrational_entropy_J_per_K_mol_atoms": {"50 K": 3.6, "100 K": 12.2, "200 K": 26.0, "298 K": 35.2, "600 K": 52.2, "1000 K": 64.8}, "isochoric_heat_capacity_J_per_K_mol_atoms": {"50 K": 7.9, "100 K": 16.8, "200 K": 22.3, "298 K": 23.7, "600 K": 24.6, "1000 K": 24.8}, "isochoric_specific_heat_at_298_K_J_per_g_K": 0.412, "mean_on_site_force_constant_N_per_m": {"Ca": 90, "Mg": 36, "Se": 88}, "rms_displacement_along_one_axis_at_298_K_Å": {"Ca": 0.093, "Mg": 0.161, "Se": 0.095}, "rms_displacement_along_one_axis_at_0_K_Å": {"Ca": 0.051, "Mg": 0.077, "Se": 0.044}, "rms_displacement_by_axis_at_298_K_Å": {"Ca": {"c": 0.096, "perpendicular to c": 0.092}, "Mg": {"c": 0.107, "perpendicular to c": 0.182}, "Se": {"c": 0.091, "perpendicular to c": 0.097}}}, "ground_state": {"method": "r²SCAN+rVV10", "program": "dft", "energy_above_hull_meV_per_atom": 34, "magnetic_order": "none"}, "notes_on_the_results": {"notes": ["The zone's boundary is listed only where a wave doubles the cell. The softest mode there has 73% of its kinetic energy on Se and 19% on Ca, and moves the atoms mostly perpendicular to c. Se moves furthest.", "The spectrum has no gap wider than 6 cm⁻¹."]}, "run_times": {"this_property": ["r²SCAN+rVV10 single point, 15 runs (8 atoms, 128 k-points): 13 to 24 s each on 4 vCPUs (AMD EPYC), summing to 5.2 min.", "r²SCAN+rVV10 single point, 26 runs: from 9 s (16 atoms, 64 k-points) to 37 s (32 atoms, 32 k-points) on 16 vCPUs (AMD EPYC), summing to 8.6 min.", "r²SCAN DFPT permittivity and Born charges with their ground state (8 atoms, 100 k-points, further k-points of its own for the field's response): 16 s on 16 vCPUs (AMD EPYC).", "phonopy, phonon spectrum and thermal properties from given force constants (8 atoms): 1 s on 4 vCPUs (AMD EPYC).", "phonopy, phonon density of states from given force constants (8 atoms): 2 s on 4 vCPUs (AMD EPYC).", "phonopy, phonon dispersion from given force constants (8 atoms): 2 s on 4 vCPUs (AMD EPYC).", "Together these used 2.7 vCPU-hours."]}}